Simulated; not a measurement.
{"fragment": "SiF3", "formula": "SiF3", "face": "Ir(100)", "about": "Part of a network of reactions for the thermal atomic layer deposition of Ir on itself. The slab was cut from the crystal at rev-vdW-DF2's lattice (a = 3.859 Å), and is 7.7 Å thick, with its lowest 60% of atoms held. In rev-vdW-DF2 its surface energy is 22% above that of the lowest face that was tried, (111). In rev-vdW-DF2's tests of this slab with Cl, CO and an adatom, a finer k-mesh than the energies' moved an energy of adsorption by up to 0.009 eV (0.5%), a wider cell (where the site was the same) by 0.02 eV (0.9%), and more held layers by 0.06 eV (3.3%), where the percentages are of those energies' mean size. This face is as it was cut. A real clean Ir(100) takes on a denser, nearly hexagonal top layer, which many adsorbates undo, and which wasn't calculated.", "method": "Plane-wave PAW DFT. rev-vdW-DF2 made the structures and vibrations, from starts that learned potentials proposed, and r²SCAN+rVV10, optB88-vdW and RPBE are single points on those structures. optB88-vdW is close kin to rev-vdW-DF2, so their agreement shows little, and RPBE has no dispersion, so it binds large fragments too weakly. A star marks what is adsorbed. Each fragment is alone in its cell on a clean face, where a film that grows is crowded and rough. Energies are electronic, with no zero-point energy unless they say so. The slab is Ir80, with its lowest 48 atoms held, in a cell of 1.19 nm² by 25 Å, with a dipole correction. Its k-mesh is 2×2 shifted for structures and 3×3 shifted for energies, which are extrapolated from a Gaussian smearing of 0.2 eV. Each energy had a search for lower electronic states. rev-vdW-DF2's also tested for a magnet, and the other methods have spin only where it found one. Free molecules and solids were relaxed in rev-vdW-DF2 too, in cells and meshes of their own, and each method has one cutoff for them and the slab. Atoms count as bonded within 1.22 times the sum of their covalent radii plus 0.1 Å, and hollows of different stacking aren't told apart. Wavenumbers are with the slab held still, so by the reduced mass the stretch of a bond to one of its atoms is too low, by up to about half where that atom is much the lighter.", "search": "The learned potential PET-MAD relaxed 112 starts, which were made by docking it at random sites. It then tried 64 changes to the lowest. Another learned potential relaxed 144 more starts. DFT relaxed 5 of the proposed structures.", "known_errors": ["Against 9 binding energies of H, O and small molecules on Ru, Rh and Ir, derived from measurements, the mean absolute error was 0.33 eV (29% of the mean size) in rev-vdW-DF2, 0.49 (43%) in r²SCAN+rVV10, 0.33 (29%) in optB88-vdW and 0.29 (25%) in RPBE. In rev-vdW-DF2, all of them were too strong. RPBE's error is mostly that of NH₃ and two alkanes, which it binds too weakly or not at all. In rev-vdW-DF2, 7 differences between them of over 0.2 eV (0.61 on average) were 25% off, and 100% had the right sign. So rev-vdW-DF2 missed our pass mark (0.2 eV and 25%, with differences under 50% off and 85% right in sign). Trends between faces are barely tested. No measured case had a halogen, a precursor or a large ligand, or was on Mo or a compound.", "A random 75 early fragments were searched again, about three times as hard and from another seed. In rev-vdW-DF2 that found a state over 0.1 eV lower (3% of a mean formation energy) in 6 of them, by at most 0.8 eV. The larger ones among them had had about 50 to 65 starts on PET-MAD, where later ones have 112."], "first_starts_that_became_something_else_on_PET-MAD": {"SiF2* + F*": 3}, "formation_energy_eV": {"reaction": "3 HF(g) + SiH4(g) → SiF3* + 3.5 H2(g)", "rev-vdW-DF2": -5.21, "r²SCAN+rVV10": -5.71, "optB88-vdW": -5.4, "RPBE": -4.32, "range": "1.39 eV, 27% of their mean size (0.50 eV without RPBE)", "signs": "agree"}, "in_rev-vdW-DF2": {"bonded": "Si to 1 Ir", "bonds_to_the_slab_Å": {"Si2–Ir(s)": [2.34]}, "own_bonds_Å": {"F1–Si2": 1.6, "Si2–F3": 1.6, "Si2–F4": 1.6}, "bader_charge_e": 0.3, "bader_charges_e": {"F1": -0.85, "Si2": 2.86, "F3": -0.85, "F4": -0.85}, "work_function_eV": {"clean": 5.81, "with_it": 6.33}, "d_band_centre_of_the_bonded_atoms_when_clean_eV": -2.02, "largest_move_of_a_slab_atom_Å": 0.04, "wavenumbers_cm-1": "16 26 28 155 155 185 298 298 434 775 867 874", "structure_Å": "F1 0.00 0.00 3.01; Si2 1.44 0.34 2.38; F3 2.45 -0.70 3.06; F4 1.83 1.77 3.01; Ir(s) 1.45 0.33 0.04"}, "run_times": ["a search for a fragment's poses with the learned potential PET-MAD (84 atoms): 551 s on 16 vCPUs (Intel Xeon).", "relaxations with a learned potential, and not DFT (84 atoms): 19 s on one shared H100.", "rev-vdW-DF2 relaxation of a slab, 6 runs (80 to 84 atoms): 58 to 625 s each on 16 vCPUs (AMD EPYC, Intel Xeon).", "rev-vdW-DF2 single point on a slab, with a search for lower electronic states, 3 runs (80 to 84 atoms): 29 to 1,240 s each on 16 vCPUs (AMD EPYC, Intel Xeon).", "r²SCAN+rVV10 single point on a slab, with a search for lower electronic states, 2 runs (80 to 84 atoms): 193 to 712 s each on 16 vCPUs (AMD EPYC, Intel Xeon).", "optB88-vdW single point on a slab, with a search for lower electronic states, 2 runs (80 to 84 atoms): 49 to 58 s each on 16 vCPUs (AMD EPYC).", "RPBE single point on a slab, with a search for lower electronic states, 2 runs (80 to 84 atoms): 56 to 66 s each on 16 vCPUs (AMD EPYC).", "rev-vdW-DF2 force constants of an adsorbate by finite differences in the DFT code (84 atoms): 540 s on 16 vCPUs (AMD EPYC)."]}